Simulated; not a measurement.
{"formula": "Co(SO4)F", "space_group": "P-1", "property": "lattice thermal conductivity", "of": {"temperature_K": 300}, "method": {"name": "the phonons' Boltzmann equation with three-phonon, four-phonon and isotope scattering but none by spins, and wave-like tunnelling between branches, on forces from r²SCAN+U", "program": "The DFT code, phono3py 4.13 and FourPhonon 1.3, with our own scripts for the force constants", "known_error": "In our test of r²SCAN near 300 K on 44 crystals that are bonded in three dimensions, it lay typically 13% above single crystals' measured values and 50% above polycrystals', and one in ten was off by a factor of 2. None of those was a metal or a magnet, or held hydrogen."}, "notes": ["The crystal is taken as perfectly ordered, and any mixing of its elements on one kind of site, as in a solid solution, would usually lower the conductivity, and greatly if their masses differ widely.", "The conductivity is a mean over directions, for the perfect lattice as it is at 0 K, whether or not that survives to this temperature.", "The force constants were fitted to the forces in 70 randomly displaced supercells, with Born charges found by perturbation theory with PBEsol+U, on the crystal as relaxed in that, with a U of 3.32 eV on Co.", "The forces are those of the antiferromagnetic state that was calculated, at 0 K. Heat that the spins carry is left out, and so is their scattering of phonons. That scattering would lower the lattice's part, above all where the spins are disordered. In our test at 300 K, MnF₂, MnO and MnTe, and NiO and Fe₂O₃ with a U, came out at 0.7 to 1.4 times their measured conductivities, but Cr₂O₃ at 3.4 times.", "The strongest bonds set the cubic forces' share, which says little of a loosely held atom.", "The carriers' medians are weighted by the heat that each mode carries, and that of the free path needn't be the product of the other two. These medians follow whichever modes still carry the heat, so more scattering can raise them.", "Branches are counted from the lowest at each wavevector.", "The phonons' mesh has 567 wavevectors, and a listed mode's share of the heat is that of all its equivalent wavevectors together. The modes nearest Γ also stand for the longer waves that the mesh misses, so their shares, and those of the lowest frequencies, depend on the mesh. The four-phonon rates are sampled at random, so the lifetime and share of a mode that is scattered mostly that way can be far off.", "Tunnelling between branches is in the conductivity, and is left out of the shares of the heat and of the medians.", "An element's sites are numbered in the order in which the structure lists them.", "The heat capacity and the diffusivity too are the vibrations' alone.", "Wavevectors q are in the reciprocal axes of the conventional cell.", "The remaining notes are on the crystal's structure and ground state.", "In our tests on oxides, the gap in r²SCAN with a U missed measured ones by 0.5 eV on average, and was about as often too wide as too narrow.", "r²SCAN+U can choose the wrong magnetic order, or give one to a crystal that really has none."], "caution": "Some of these results are doubtful; see the notes after them.", "structure": {"cell": {"a": 5.144, "b": 5.161, "c": 7.474, "alpha": 66.29, "beta": 67.67, "gamma": 81.61}, "sites": [["Co", "1a", 0, 0, 0], ["Co", "1g", 0, 0.5, 0.5], ["S", "2i", 0.3328, 0.0806, 0.2503], ["O", "2i", 0.2647, 0.2184, 0.4002], ["O", "2i", 0.1299, 0.1756, 0.1382], ["O", "2i", 0.3814, 0.8361, 0.9018], ["O", "2i", 0.3176, 0.7691, 0.3615], ["F", "2i", 0.0823, 0.3375, 0.749]], "relaxed_in": "r²SCAN+U (U = 2.3 eV on Co)", "starting_structure": "a calculated one from the Open Quantum Materials Database"}, "values": {"conductivity_W_per_m_K": 3.5, "conductivity_by_axis_W_per_m_K": {"a": 2.9, "b": 3.2, "c": 3.8}, "principal_conductivities_W_per_m_K": [2.9, 3.2, 4.2], "isotopically_pure_conductivity_W_per_m_K": 3.5, "conductivity_in_100_nm_grains_W_per_m_K": 2.9, "conductivity_by_axis_within_one_100_nm_grain_W_per_m_K": {"a": 2.6, "b": 2.7, "c": 3.2}, "frequency_below_which_heat_is_carried_in_100_nm_grains_cm-1": {"50%": 81, "90%": 273}, "percent_of_heat_by_the_lowest_three_branches_in_100_nm_grains": 63, "lattice_thermal_diffusivity_mm2_per_s": 1.5, "isochoric_heat_capacity_MJ_per_m3_K": 2.34, "heat_carriers": {"median_free_path_nm": 12, "median_speed_km_per_s": 2.8, "median_lifetime_ps": 3.8, "percent_of_heat_capacity_that_carries_half_the_heat": 1.8}, "frequency_below_which_heat_is_carried_cm-1": {"50%": 73, "90%": 249}, "percent_of_heat_by_frequency_cm-1": {"0 to 50": 30, "50 to 100": 37, "100 to 150": 14, "150 to 200": 5, "200 to 250": 4, "250 to 300": 3, "300 to 350": 2, "over 350": 5}, "percent_of_heat_by_branch": {"1": 25, "2": 30, "3": 14, "4": 6, "5": 2, "6": 2, "7 to 42": 20}, "modes_that_carry_the_most_heat": [{"branch": 2, "at": "q = (0, 0, 1/7)", "equivalent_wavevectors": 2, "frequency_cm-1": 32, "speed_km_per_s": 4.4, "lifetime_ps": 25, "percent_of_heat": 2.3}, {"branch": 3, "at": "q = (0, 0, 1/7)", "equivalent_wavevectors": 2, "frequency_cm-1": 45, "speed_km_per_s": 5.8, "lifetime_ps": 11, "percent_of_heat": 1.8}, {"branch": 1, "at": "q = (0, 1/9, 1/9)", "equivalent_wavevectors": 2, "frequency_cm-1": 21, "speed_km_per_s": 2.9, "lifetime_ps": 38, "percent_of_heat": 1.6}, {"branch": 3, "at": "q = (0, 1/9, −2/63)", "equivalent_wavevectors": 2, "frequency_cm-1": 48, "speed_km_per_s": 5.5, "lifetime_ps": 9.6, "percent_of_heat": 1.5}, {"branch": 1, "at": "q = (0, 1/9, −2/63)", "equivalent_wavevectors": 2, "frequency_cm-1": 21, "speed_km_per_s": 2.7, "lifetime_ps": 32, "percent_of_heat": 1.2}, {"branch": 1, "at": "q = (1/9, 0, 0)", "equivalent_wavevectors": 2, "frequency_cm-1": 16, "speed_km_per_s": 2.7, "lifetime_ps": 32, "percent_of_heat": 1.2}, {"branch": 3, "at": "q = (1/9, 1/9, 1/9)", "equivalent_wavevectors": 2, "frequency_cm-1": 50, "speed_km_per_s": 4.9, "lifetime_ps": 9.6, "percent_of_heat": 1.2}, {"branch": 1, "at": "q = (1/9, 0, 1/7)", "equivalent_wavevectors": 2, "frequency_cm-1": 20, "speed_km_per_s": 2.7, "lifetime_ps": 28, "percent_of_heat": 1.1}], "heat_capacity_weighted_anharmonic_linewidth_percent_of_frequency": 3.0, "cubic_forces_at_classical_thermal_displacements_percent_of_harmonic": 14, "four_phonon_percent_of_heat_carrying_phonons_scattering": 26, "tunnelling_percent_of_conductivity": 11}, "ground_state": {"method": "r²SCAN+U", "program": "dft", "energy_above_hull_meV_per_atom": 32, "magnetic_order": "antiferromagnetic", "kind_of_order_is_decided_in_this_method": false}, "notes_on_the_results": {"notes": ["Those differ slightly, which adds to the error of any difference between the runs, and can by itself fail a check.", "The direction of the lowest principal value lies 8° from a.", "The conductivity would be 41% higher without four-phonon scattering, and 1% lower in the relaxation-time approximation.", "Our own correction for the longest sound waves, which phono3py's mesh samples poorly, gives 10% of the conductivity.", "The grains' walls are taken to scatter every phonon. The conductivity in grains includes 0.37 W/(m K) of tunnelling, which was calculated again with the walls' scattering added to the modes' widths. The values by axis within one grain include tunnelling.", "Tunnelling isn't calculated again for the mean values without four-phonon scattering and with one isotope of each element, but is held at 0.37 W/(m K).", "By the fitted force constants, the lowest optical mode at Γ is 60 cm⁻¹, with 83% of its kinetic energy on O (32% on O1 and 30% on O3) and 11% on S; and the lowest mode of the waves that double the cell, at q = (1/2, 0, 0), is 62 cm⁻¹, with 47% of its kinetic energy on Co (30% on Co2 and 17% on Co1), 32% on O (12% on O1) and 12% on F. A mode can be low because its atoms are heavy, so these shares needn't show which atom is held most loosely.", "A separate calculation of its harmonic spectrum, by frozen waves, found no imaginary mode at its own wavevectors.", "The remaining notes are on the crystal's structure and ground state.", "The crystal's relaxation moved far from the starting structure.", "The crystal's structure is within 0.1 Å of space group C2/c."]}, "run_times": {"this_property": ["Drawing of randomly displaced supercells: 3 s on 4 vCPUs (AMD EPYC).", "r²SCAN+U single point, 73 runs (spin-polarised): from 50 s (84 atoms, 2×2×2 k-mesh) to 9.3 min (140 atoms, 18 k-points) on 16 vCPUs (AMD EPYC), summing to 3.1 h.", "r²SCAN+U single point, with its SCF unconverged (140 atoms, 9 k-points, spin-polarised): 57 min on 16 vCPUs (AMD EPYC).", "r²SCAN+U single point (140 atoms, 9 k-points, spin-polarised): 3.3 h on 32 vCPUs (AMD EPYC).", "PBEsol+U single point, 3 runs (28 atoms, spin-polarised): from 12 s (48 k-points) to 34 s (192 k-points) on 16 vCPUs (AMD EPYC), summing to 60 s.", "PBEsol+U search for the lowest filling of the orbitals (28 atoms, 8 k-points, spin-polarised, light settings): 91 s on 4 vCPUs (AMD EPYC).", "PBEsol+U relaxation, 2 runs (28 atoms, spin-polarised): 24 s (120 k-points, 2 steps) and 43 s (64 k-points, 9 steps) on 16 vCPUs (AMD EPYC).", "PBEsol+U single point with band energies, 2 runs (28 atoms, 120 k-points, spin-polarised): 22 s (bands at 7 k-points) and 46 s (bands at 197 k-points) on 16 vCPUs (AMD EPYC).", "PBEsol+U DFPT permittivity and Born charges with their ground state (28 atoms, 80 k-points, further k-points of its own for the field's response, spin-polarised): 4.6 min on 16 vCPUs (AMD EPYC).", "phono3py and FourPhonon, phonon Boltzmann transport with three-phonon scattering and randomly sampled four-phonon processes, after a fit of force constants to given forces (14 atoms, 567 three-phonon q-points): 8.6 min on 16 vCPUs (AMD EPYC).", "Together these used 175 vCPU-hours."]}}